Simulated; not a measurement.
{"formula": "La3Te2S", "space_group": "P-3m1", "property": "electron–phonon coupling and superconductivity", "method": {"name": "Harmonic phonons and their coupling to the electrons by linear response in r²SCAN, without spin–orbit coupling, and then the isotropic Eliashberg equations, with an assumed μ* of 0.13, the conventional value (arXiv:cond-mat/9604124), which we take at the phonons' root mean square energy", "program": "dft", "known_error": "In our tests on 39 superconductors it gave 0.3 to 5.5 times the measured transition temperature, and typically 1.3 times, on 20 its λ was typically 1.5 times the value inferred from experiment, and a few metals that hardly superconduct, or don't, got transitions of up to 12 K."}, "notes": ["The mesh of phonons stands for a supercell 11 Å wide. The electrons' smearing of 0.4 eV, with which the phonons were calculated, can hide a weak charge-density wave. For the sums over the Fermi surface, the phonons and their coupling were interpolated onto a much denser mesh.", "Our own script gets the gap at 0 K, which is Δ and not 2Δ, from the isotropic transition by Mitrović's fit, the coherence length from that gap, and the penetration depth from λ and the plasma energy, as means over directions for a crystal without defects."], "caution": "Some of these results are doubtful; see the notes after them.", "values": {"electron_phonon_coupling_lambda": 0.45, "lambda_by_the_element_that_moves": {"La": 0.29, "Te": 0.12, "S": 0.03}, "three_lowest_branches_share_of_lambda_percent": 29, "most_strongly_coupled_share_of_the_zone_that_gives_half_of_lambda_percent": 45, "superconducting_temperature_K": 0.42, "superconducting_temperature_at_other_mu_star_K": {"0.10": 0.82, "0.16": 0.18}, "superconducting_temperature_anisotropic_K": 0.47, "superconducting_temperature_by_mcmillans_formula_K": 0.48, "superconducting_temperature_by_allen_and_dynes_formula_K": 0.49, "superconducting_gap_meV": 0.064, "london_penetration_depth_nm": 65, "coherence_length_nm": 1100, "sommerfeld_coefficient_with_phonon_enhancement_mJ_per_K2_per_mol_of_formula_units": 14, "states_of_both_spins_at_fermi_level_per_eV_per_atom": 0.68, "plasma_energy_eV": 3.7, "root_mean_square_fermi_speed_1e6_m_per_s": 0.49, "coupling_weighted_logarithmic_mean_phonon_energy_meV": 10, "coupling_weighted_root_mean_square_phonon_energy_meV": 13, "lambda_times_mean_square_phonon_energy_meV2": 71, "phonon_energy_below_which_half_of_lambda_lies_meV": 10, "highest_phonon_energy_meV": 30}, "structure": {"cell": {"a": 4.377, "c": 11.103}, "sites": [["La", "1a", 0, 0, 0], ["La", "2d", "1/3", "2/3", 0.3611], ["Te", "2d", "1/3", "2/3", 0.821], ["S", "1b", 0, 0, 0.5]], "relaxed_in": "r²SCAN+rVV10", "starting_structure": "a calculated one from the Open Quantum Materials Database"}, "ground_state": {"method": "r²SCAN+rVV10", "program": "dft", "energy_above_hull_meV_per_atom": 22, "magnetic_order": "none"}, "notes_on_the_results": {"notes": ["The values aren't for the structure given, but for the one to which it relaxes again in r²SCAN without dispersion forces, where its volume is 1.4% larger.", "The anisotropic transition temperature is from equations that let the gap vary over the Fermi surface, and follow the density of states away from the Fermi level. At a quarter of that temperature, the middle 90% of the states at the Fermi level have gaps of 0.051 to 0.084 meV, a spread of 47% of their mean. With a transition under 1 K, that spread is unsure, and isn't among the values.", "With an eighth of the points on the mesh for the Fermi surface, λ comes out within 1%, and the transition within 0.1 K. The full mesh's density of states is within 3% of the converged one. The phonons' own mesh wasn't refined. The phonons were calculated directly at none of the wavevectors that would double the primitive cell, so an instability there could be missed."]}, "run_times": {"this_property": ["r²SCAN single point, 2 runs (6 atoms): 8 s (54 k-points) and 35 s (605 k-points) on 4 vCPUs (Intel Xeon).", "r²SCAN relaxation (6 atoms, 243 k-points, 4 steps): 20 s on 4 vCPUs (Intel Xeon).", "r²SCAN DFPT electron–phonon coupling with its ground state, Boltzmann resistivity and Eliashberg equations (6 atoms, 243 k-points, 9-point q-mesh, 4,608-point fine k- and q-mesh): 22 min on 60 vCPUs (Intel Xeon).", "Together these used 22 vCPU-hours."]}}